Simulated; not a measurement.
{"formula": "NiCu5Au4", "space_group": "P4/mmm", "property": "electric field gradients and quadrupole couplings", "method": {"name": "r²SCAN", "program": "our DFT code", "known_error": "These runs use's own PAW data, which differ from the ground state's."}, "notes": ["The gradients are for atoms at rest. Vzz is the tensor's principal value of largest size. A coupling is the size of eQVzz/h, for the isotope's tabulated quadrupole moment Q (Stone, IAEA, INDC(NDS)-0833, 2021). A site's number counts its element's sites in the structure's order.", "Spin–orbit coupling is left out, which can move the gradients at and beside Au. In our tests it moved some heavy elements' by next to nothing, and Bi's in Bi₂Se₃ by over half."], "caution": "Some of these results are doubtful; see the notes after them.", "structure": {"cell": {"a": 2.827, "c": 17.258}, "sites": [["Ni", "1a", 0, 0, 0], ["Cu", "1d", 0.5, 0.5, 0.5], ["Cu", "2h", 0.5, 0.5, 0.0806], ["Cu", "2h", 0.5, 0.5, 0.2897], ["Au", "2g", 0, 0, 0.1846], ["Au", "2g", 0, 0, 0.395]], "relaxed_in": "r²SCAN", "starting_structure": "a calculated one from the Alexandria database"}, "values": {"sites": {"Ni": {"Vzz_1e21_V_per_m2": 0.02}, "Cu1": {"Vzz_1e21_V_per_m2": -0.93, "asymmetry": 0.0, "isotope": "63Cu", "quadrupole_coupling_size_MHz": 4.96, "highest_NQR_line_MHz": 2.48}, "Cu2": {"Vzz_1e21_V_per_m2": -0.57, "asymmetry": 0.0, "isotope": "63Cu", "quadrupole_coupling_size_MHz": 3.01, "highest_NQR_line_MHz": 1.5}, "Cu3": {"Vzz_1e21_V_per_m2": -0.88, "asymmetry": 0.0, "isotope": "63Cu", "quadrupole_coupling_size_MHz": 4.68, "highest_NQR_line_MHz": 2.34}, "Au1": {"Vzz_1e21_V_per_m2": 3.72, "asymmetry": 0.0, "Vzz_axis": "along c", "isotope": "197Au", "quadrupole_coupling_size_MHz": 49.1, "highest_NQR_line_MHz": 24.6}, "Au2": {"Vzz_1e21_V_per_m2": 7.17, "asymmetry": 0.0, "Vzz_axis": "along c", "isotope": "197Au", "quadrupole_coupling_size_MHz": 94.8, "highest_NQR_line_MHz": 47.4}}}, "ground_state": {"method": "r²SCAN", "program": "our DFT code", "energy_above_hull_meV_per_atom": 32, "magnetic_order": "none"}, "notes_on_the_results": {"notes": ["By Löwdin's projections in our DFT code, Au1's d orbitals hold 9.75 electrons, and dxy + dx²−y² − (dxz + dyz)/2 − dz² is −0.01, with z along the axis of Vzz; Au2's d orbitals hold 9.75 electrons, and dxy + dx²−y² − (dxz + dyz)/2 − dz² is −0.02, with z along the axis of Vzz. These counts move charge from anions to cations, so they compare only between sites with like neighbours, and to about 0.03 electron. A positive imbalance makes Vzz more positive, but uneven p orbitals, which aren't counted, often outweigh it.", "The gradient at Au1 and Au2 is less sure than the known error says. Those of linear gold(I) were 11 to 38% too small, and those of square-planar gold(III) up to 1.9 mm/s off, most of all where the measured one is near zero.", "The gradient at Ni is less sure than the known error says. In our repeats of gradients over 0.3 × 10²¹ V/m² that passed our other checks, our DFT code's and VASP's sizes differed by over a quarter at 17 of 48 sites of Ni, against 4% of the sites of most other elements.", "At Ni, Cu1, Cu2 and Cu3, a coarser mesh of k-points may change the gradient by up to a quarter, or by 0.04 × 10²¹ V/m² where it is small.", "At Ni the asymmetry comes out as 0.00, and 61Ni's coupling and highest NQR line as 0.089 and 0.044 MHz. Only Vzz is given as a value, and it shows only that the gradient is near zero, since in a metal so small a one may be mostly the k-mesh's noise."]}, "run_times": {"this_property": ["Our DFT code, r²SCAN single point with electric field gradients (10 atoms, 2,904 k-points): 2.1 min on 4 vCPUs (Intel Xeon).", "Our DFT code, r²SCAN single point with electric field gradients on a coarser k-mesh as a check (10 atoms, 1,452 k-points): 40 s on 4 vCPUs (Intel Xeon).", "Our DFT code, r²SCAN single point (10 atoms, 676 k-points): 45 s on 4 vCPUs (AMD EPYC).", "Together these used 14 vCPU-minutes."]}}